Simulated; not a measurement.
{"formula": "SnSe", "space_group": "Fm-3m", "property": "surface energy and work function", "of": {"face": "(1 1 0)", "termination": "half a plane of SnSe, with SnSe at 2.12 Å beneath it as cut"}, "method": {"name": "r²SCAN+rVV10 on a slab", "program": "dft", "known_error": "In our r²SCAN tests, work functions were 0.2 eV too low on average and up to 0.7 (37 faces of 16 crystals), and five elements' mean surface energies within 21% of measurement; compounds' are untested."}, "notes": ["The surface stress is rough: in our test on one face of a metal, it went from 0.8 to 1.9 N/m with the mesh and the thickness.", "The cut leaves half of one plane on each side, and a face that ends in a whole plane can have very different values.", "The cut breaks 15.8 Sn–Se (2.99 Å) bonds per nm², for the two new faces together.", "The slab is bare and stoichiometric. A learned potential (PET-OMat) chose its cut and starting positions, from which r²SCAN+rVV10 relaxed it. A reconstruction may have been missed, and no other thickness was tried.", "The values leave out spin–orbit coupling.", "The remaining notes are on the crystal's structure and ground state.", "A real form can lie above another if it is made at high pressure or temperature. DFT can also misrank two forms, as r²SCAN puts rutile above anatase, and hcp Co above bcc.", "The ground state's two gaps alone don't show whether spin–orbit coupling has inverted the bands."], "caution": "Some of these results are doubtful; see the notes after them.", "values": {"surface_energy_J_per_m2": 0.35, "work_function_eV": null, "tensile_surface_stress_averaged_over_directions_N_per_m": 0.1, "outer_atoms_move_out_from_slab_middle_A": {"Sn": -0.07, "Se": 0.0}}, "structure": {"cell": {"a": 5.982}, "sites": [["Sn", "4a", 0, 0, 0], ["Se", "4b", 0.5, 0.5, 0.5]], "relaxed_in": "r²SCAN+rVV10", "starting_structure": "a calculated one from the Materials Project", "slab": {"atoms": 28, "thickness_A": 14.8, "surface_cell": {"a": 5.98, "b": 8.46, "gamma": 90.0}}}, "ground_state": {"method": "r²SCAN+rVV10", "program": "dft", "energy_above_hull_meV_per_atom": 40, "magnetic_order": "none"}, "notes_on_the_results": {"notes": ["The crystal has next to no gap, but the slab has one of 0.88 eV, and its Fermi level is taken at the middle of that. So its levels are unreliable, and aren't given as values.", "The atoms of so soft a crystal can stay where the learned potential left them, with forces under the limit, so the outer atoms' moves are unsure.", "The remaining notes are on the crystal's structure and ground state.", "The crystal lies 40 meV per atom above another structure of this formula, one from the Materials Project in space group Pnma.", "The ground state's bands, in r²SCAN+rVV10, touch or overlap only slightly, and that functional can close a real gap."]}, "run_times": {"this_property": ["The learned potential PET-OMat, first guess at the structure, which DFT may not use (2 atoms): 6 s on 4 vCPUs (AMD EPYC).", "The learned potential PET-OMat, screening and relaxations of candidate slabs, 3 runs (at most 128 atoms): from 22 s (1 face) to 67 s (7 faces) on 16 vCPUs (AMD EPYC), summing to 2.0 min.", "r²SCAN+rVV10 relaxation in a fixed cell, 4 runs (cell with vacuum): from 8 s (10 atoms, 81 k-points, 4 steps) to 61 s (14 atoms, 63 k-points, 12 steps) on 16 vCPUs (AMD EPYC), summing to 2.2 min.", "r²SCAN+rVV10 single point, 5 runs: from 21 s (10 atoms, 169 k-points, cell with vacuum) to 61 s (4 atoms, 1,976 k-points) on 4 vCPUs (AMD EPYC), summing to 3.4 min.", "r²SCAN+rVV10 single point, 3 runs (cell with vacuum): from 30 s (14 atoms, 130 k-points) to 39 s (20 atoms, 104 k-points) on 16 vCPUs (AMD EPYC), summing to 1.8 min.", "r²SCAN+rVV10 single point with band energies, 2 runs (cell with vacuum): 9 s (10 atoms, 169 k-points, bands at 23 k-points) and 55 s (28 atoms, 70 k-points, bands at 22 k-points) on 16 vCPUs (AMD EPYC).", "Together these used 2.1 vCPU-hours.", "These runs were for 4 cuts of its faces together."]}}